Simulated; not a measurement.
{"formula": "Ta3Sb", "space_group": "Pm-3n", "property": "relaxed structure and formation energy", "method": {"name": "r²SCAN", "program": "dft", "known_error": "On compounds other than oxides and halides in our tests, it missed measured formation enthalpies by 0.06 eV per atom and volumes by 1.6% on average."}, "notes": ["A learned potential took the relaxation's first steps, and DFT finished it. No distortion of lower symmetry was looked for, except any that an order of spins or orbitals brings, so the crystal may be unstable against one.", "The values with spin–orbit coupling rest on a further run, with no atom moved. All the others leave it out.", "The hull is built from a list of measured and predicted phases of these elements, in the same method. Most of those were relaxed by a learned potential and then loosely by DFT, which in a few left the potential's cell as it was.", "In our tests the cohesive energies of 22 transition metals missed by 0.4 eV per atom on average, and a compound carries its elements' errors in proportion.", "The states at the Fermi level are averaged over about 0.1 eV.", "The formation energy is relative to bcc Ta and rhombohedral Sb.", "Our list of phases has no other structure of this formula, so none was compared."], "values": {"formation_energy_eV_per_atom": -0.164, "energy_above_hull_meV_per_atom": 0, "cohesive_energy_eV_per_atom": 6.77, "band_gap_eV": 0.0, "states_at_fermi_level_per_eV_per_atom": 0.3, "unenhanced_sommerfeld_coefficient_mJ_per_K2_per_mol_of_atoms": 0.7, "density_g_per_cm3": 15.08, "volume_Å3_per_atom": 18.29, "magnetic_order": "none", "formation_energy_with_spin_orbit_eV_per_atom": -0.174, "band_gap_with_spin_orbit_eV": 0.0, "states_at_fermi_level_with_spin_orbit_per_eV_per_atom": 0.25, "dimensions_of_bonding": 3, "is_polar": false, "nearest_neighbours_Å": {"Ta–Ta": 2.63, "Ta–Sb": 2.95}, "neighbours": {"Ta": "10 Ta (2 at 2.63 and 8 at 3.23 Å) and 4 Sb at 2.95 Å", "Sb": "12 Ta at 2.95 Å [icosahedron]"}, "lowest_mixture_of_other_formulas": [{"formula": "Ta7Sb", "space_group": "F4_132", "share_of_atoms": 0.609, "formation_energy_eV_per_atom": -0.125, "structure_is_from": "our own calculations"}, {"formula": "Ta5Sb4", "space_group": "I4/m", "share_of_atoms": 0.391, "formation_energy_eV_per_atom": -0.208, "structure_is_from": "the Materials Project"}], "energy_above_that_mixture_meV_per_atom": -7}, "measured": ["Measured at an unlisted temperature: a = 5.265 Å (Zeitschrift für Physik 230, 443, 1970; COD 1538657). The relaxed volume is 0.3% larger.", "The measured superconducting critical temperature is 0.67 K, in a somewhat non-stoichiometric sample, from the heat capacity, on a sintered polycrystal (Chapai et al., arXiv:2204.13579, 2022).", "The measured Sommerfeld coefficient is 4.3 mJ/K² per mole of formula units, in a somewhat non-stoichiometric sample, from the heat capacity, on a sintered polycrystal (Chapai et al., arXiv:2204.13579, 2022).", "Measured: Sommerfeld coefficient 1.07 mJ/(K² mol of atoms) (in a somewhat non-stoichiometric sample, from the heat capacity, on a sintered polycrystal).", "Measured: band gap 0 eV (A15, a metal, no gap).", "Measured: volume 18.24 Å³/atom (diffraction)."], "structure": {"cell": {"a": 5.27}, "sites": [["Ta", "6c", 0.25, 0, 0.5], ["Sb", "2a", 0, 0, 0]], "relaxed_in": "r²SCAN", "before_relaxation": {"source": "a measured one from the Crystallography Open Database", "space_group": "Pm-3n", "cell": {"a": 5.265}, "sites": [["Ta", "6c", 0.25, 0, 0.5], ["Sb", "2a", 0, 0, 0]]}}, "notes_on_the_results": {"notes": ["The relaxed crystal is itself among the listed phases, one from the Materials Project, and the Materials Project or the COD lists a sample in its space group.", "No lower state came from starting with parallel spins.", "It has no gap, as the valence and conduction bands overlap, by at least 0.62 eV.", "With spin–orbit coupling it has no gap, as the valence and conduction bands overlap by at least 0.32 eV. Without it there is none, as they overlap by at least 0.62 eV. The two overlaps come from different k-points, so a change in them needn't all be the coupling's."]}, "run_times": {"relaxation_and_ground_state": ["r²SCAN single point, 5 runs (8 atoms): from 2 s (256 k-points, light settings) to 8 s (256 k-points, spin-polarised, light settings) on 4 vCPUs (AMD EPYC), summing to 23 s.", "r²SCAN relaxation (8 atoms, 256 k-points, 4 steps): 9 s on 4 vCPUs (AMD EPYC).", "r²SCAN single point with band energies, 4 runs (8 atoms, 500 k-points): from 4 s (bands at 11 k-points) to 8 s (bands at 78 k-points) on 4 vCPUs (AMD EPYC), summing to 23 s.", "r²SCAN single point with band energies, 2 runs (8 atoms, 500 k-points, bands at 191 k-points): 9 to 10 s each on 16 vCPUs (Intel Xeon).", "r²SCAN single point with density of states (8 atoms, 128 k-points, 1,024-point k-mesh for the density of states): 11 s on 4 vCPUs (Intel Xeon Platinum 8488C).", "r²SCAN+SOC single point with density of states (8 atoms, 128 k-points, 1,024-point k-mesh for the density of states): 3.0 min on 4 vCPUs (Intel Xeon Platinum 8488C).", "r²SCAN+SOC single point with band energies, 2 runs (8 atoms, 128 k-points, bands at 9 k-points): 30 to 34 s each on 4 vCPUs.", "Together these used 26 vCPU-minutes."]}}